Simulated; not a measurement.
{"formula": "LiInMo3O8", "space_group": "P3m1", "property": "lattice thermal conductivity", "of": {"temperature_K": 600}, "method": {"name": "the phonons' Boltzmann equation with three-phonon, four-phonon and isotope scattering, and wave-like tunnelling between branches, on forces from r²SCAN+U", "program": "Our DFT code, phono3py 4.13 and FourPhonon 1.3, with our own scripts for the force constants", "known_error": "In our test of r²SCAN near 300 K on 44 crystals that are bonded in three dimensions, it lay typically 13% above single crystals' measured values and 50% above polycrystals', and one in ten was off by a factor of 2."}, "notes": ["The crystal is taken as perfectly ordered, and any mixing of its elements on one kind of site, as in a solid solution, would usually lower the conductivity, and greatly if their masses differ widely.", "The conductivity is a mean over directions, for the perfect lattice as it is at 0 K, whether or not that survives to this temperature.", "The force constants were fitted to the forces in 108 randomly displaced supercells, with Born charges found by perturbation theory in our DFT code with r²SCAN+U.", "The strongest bonds set the cubic forces' share, which says little of a loosely held atom.", "The carriers' medians are weighted by the heat that each mode carries, and that of the free path needn't be the product of the other two. These medians follow whichever modes still carry the heat, so more scattering can raise them.", "Branches are counted from the lowest at each wavevector.", "The phonons' mesh has 729 wavevectors, and a listed mode's share of the heat is that of all its equivalent wavevectors together. The modes nearest Γ also stand for the longer waves that the mesh misses, so their shares, and those of the lowest frequencies, depend on the mesh.", "Tunnelling between branches is in the conductivity, and is left out of the shares of the heat and of the medians.", "Wavevectors q are in the reciprocal axes of the conventional cell.", "The remaining notes are on the crystal's structure and ground state.", "In r²SCAN+U, our DFT code puts Mo₂O₃, of which our lists have no measured sample, 0.2 eV per Mo below a mixture of Mo and MoO₂, with the metal at its fitted energy. VASP, whose U acts on other orbitals, puts it 0.1 eV above. So the energy of a reaction in which trivalent Mo changes its valence is unsure by a few tenths of an eV per Mo, which can bear on the energy above the hull.", "A U works against bonds between atoms of Mo or W, and favours moments in their place. There are such bonds in this crystal, whose energy above the hull may therefore be much too high, unless the competing phases have them too.", "In our tests on oxides, the gap in r²SCAN with a U missed measured ones by 0.5 eV on average, and was about as often too wide as too narrow."], "values": {"conductivity_W_per_m_K": 7.3, "conductivity_by_axis_W_per_m_K": {"a": 8.6, "b": 8.6, "c": 4.7}, "isotopically_pure_conductivity_W_per_m_K": 7.4, "conductivity_in_100_nm_grains_W_per_m_K": 5.2, "conductivity_by_axis_within_one_100_nm_grain_W_per_m_K": {"a": 6.2, "b": 6.2, "c": 3.1}, "frequency_below_which_heat_is_carried_in_100_nm_grains_cm-1": {"50%": 100, "90%": 213}, "percent_of_heat_by_the_lowest_three_branches_in_100_nm_grains": 78, "lattice_thermal_diffusivity_mm2_per_s": 2.1, "isochoric_heat_capacity_MJ_per_m3_K": 3.42, "heat_carriers": {"median_free_path_nm": 31, "median_speed_km_per_s": 3.7, "median_lifetime_ps": 7.3, "percent_of_heat_capacity_that_carries_half_the_heat": 0.86}, "frequency_below_which_heat_is_carried_cm-1": {"50%": 85, "90%": 183}, "percent_of_heat_by_frequency_cm-1": {"0 to 50": 19, "50 to 100": 41, "100 to 150": 26, "150 to 200": 6, "200 to 250": 3, "250 to 300": 1, "over 300": 5}, "percent_of_heat_by_branch": {"1": 24, "2": 32, "3": 28, "4": 4, "5": 1, "6": 1, "7 to 39": 10}, "modes_that_carry_the_most_heat": [{"branch": 3, "at": "q = (1/9, 0, 0)", "equivalent_wavevectors": 6, "frequency_cm-1": 57, "speed_km_per_s": 7.5, "lifetime_ps": 22, "percent_of_heat": 7.5}, {"branch": 2, "at": "q = (1/9, 0, 0)", "equivalent_wavevectors": 6, "frequency_cm-1": 32, "speed_km_per_s": 4.2, "lifetime_ps": 52, "percent_of_heat": 5.6}, {"branch": 2, "at": "q = (0, 1/9, 1/9)", "equivalent_wavevectors": 6, "frequency_cm-1": 40, "speed_km_per_s": 3.7, "lifetime_ps": 41, "percent_of_heat": 3.1}, {"branch": 3, "at": "q = (0, 0, 1/9)", "equivalent_wavevectors": 2, "frequency_cm-1": 46, "speed_km_per_s": 6.2, "lifetime_ps": 30, "percent_of_heat": 2.6}, {"branch": 3, "at": "q = (1/9, 1/9, 1/9)", "equivalent_wavevectors": 12, "frequency_cm-1": 105, "speed_km_per_s": 6.4, "lifetime_ps": 6.7, "percent_of_heat": 2.4}, {"branch": 3, "at": "q = (1/9, 0, 1/9)", "equivalent_wavevectors": 6, "frequency_cm-1": 70, "speed_km_per_s": 6.6, "lifetime_ps": 10, "percent_of_heat": 2.4}, {"branch": 1, "at": "q = (1/9, 0, 1/9)", "equivalent_wavevectors": 6, "frequency_cm-1": 40, "speed_km_per_s": 3.7, "lifetime_ps": 31, "percent_of_heat": 2.3}, {"branch": 3, "at": "q = (0, 1/9, 1/9)", "equivalent_wavevectors": 6, "frequency_cm-1": 73, "speed_km_per_s": 7.0, "lifetime_ps": 7.3, "percent_of_heat": 1.9}], "heat_capacity_weighted_anharmonic_linewidth_percent_of_frequency": 1.9, "cubic_forces_at_classical_thermal_displacements_percent_of_harmonic": 18, "four_phonon_percent_of_heat_carrying_phonons_scattering": 5, "tunnelling_percent_of_conductivity": 6}, "structure": {"cell": {"a": 5.746, "c": 5.012}, "sites": [["Li", "1a", 0, 0, 0], ["In", "1b", "1/3", "2/3", 0.0326], ["Mo", "3d", 0.8131, 0.1869, 0.5546], ["O", "1a", 0, 0, 0.3607], ["O", "1c", "2/3", "1/3", 0.8363], ["O", "3d", 0.1585, 0.8415, 0.7795], ["O", "3d", 0.5004, 0.4996, 0.3175]], "relaxed_in": "r²SCAN+U (U = 2.7 eV on Mo)", "starting_structure": "a calculated one from the Materials Project"}, "ground_state": {"method": "r²SCAN+U", "program": "our DFT code", "energy_above_hull_meV_per_atom": 72, "magnetic_order": "none"}, "notes_on_the_results": {"notes": ["The conductivity would be 6% higher without four-phonon scattering, and unchanged in the relaxation-time approximation.", "Our own correction for the longest sound waves, which phono3py's mesh samples poorly, gives 12% of the conductivity.", "The grains' walls are taken to scatter every phonon. The conductivity in grains includes 0.43 W/(m K) of tunnelling, which was calculated again with the walls' scattering added to the modes' widths. The values by axis within one grain include tunnelling.", "Tunnelling isn't calculated again for the mean values without four-phonon scattering and with one isotope of each element, but is held at 0.43 W/(m K).", "By the fitted force constants, the lowest optical mode at Γ is 155 cm⁻¹, moving the atoms mostly perpendicular to c, with 91% of its kinetic energy on Mo; and the lowest mode of the waves that double the cell, at A, is 81 cm⁻¹, moving the atoms mostly perpendicular to c, with 73% of its kinetic energy on Mo and 24% on O. A mode can be low because its atoms are heavy, so these shares needn't show which atom is held most loosely.", "A separate calculation of its harmonic spectrum, by frozen waves, found no imaginary mode at its own wavevectors."]}, "run_times": {"this_property": ["Drawing of randomly displaced supercells: 2 s on 4 vCPUs (AMD EPYC).", "Our DFT code, r²SCAN+U single point, 46 runs: from 15 s (39 atoms, 12 k-points) to 31 s (52 atoms, 2×2×2 k-mesh) on 4 vCPUs (AMD EPYC), summing to 17 min.", "Our DFT code, r²SCAN+U single point, 66 runs: from 6 s (52 atoms, 12 k-points) to 17 s (65 atoms, 12 k-points) on 16 vCPUs (AMD EPYC), summing to 13 min.", "Our DFT code, r²SCAN+U DFPT permittivity and Born charges with their ground state (13 atoms, 150 k-points, further k-points of its own for the field's response): 17 s on 16 vCPUs (AMD EPYC).", "phono3py and FourPhonon, phonon Boltzmann transport with three-phonon scattering and randomly sampled four-phonon processes, after a fit of force constants to given forces (13 atoms, 729 three-phonon q-points): 6.0 min on 16 vCPUs (AMD EPYC).", "Together these used 6.3 vCPU-hours."]}}